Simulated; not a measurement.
{"formula": "Ba2Pd6SbAs", "space_group": "R-3m", "property": "orbital make-up of the electronic states", "method": {"name": "r²SCAN, with Löwdin's projections of the states", "program": "our DFT code", "known_error": "In our tests on 61 crystals, our DFT code and VASP agreed within 0.05 eV on a centre and 1 point on a share nine times in ten, but another choice of orbitals often changes a share by 10 to 60% of itself, and typically moves a centre by 0.1 eV, or by 0.3 for an early metal's d and 0.7 for a metal's p."}, "notes": ["Our DFT code projects the states on free atoms' orbitals, made orthogonal by Löwdin's method, and our own script averages over energy, so counts and shares are approximate.", "A shell's centre is the mean energy of the middle 80% of its filled states, over all its element's atoms, and its marks are the means around their 10% and 90% points. Its count includes its share of the bonds, so a formally empty shell has one too.", "Energies are from the Fermi level, and states are counted down to −12 eV, or −17 for Ba 5p, Sb 5s, Sb 5p, As 4s and As 4p. A shell may have gaps between its marks, so its centre is a mean and needn't be a level. Weight in a distant band can pull a mark far out, and the centre too.", "Densities of states are of both spins, and are converged to about 5%, except beside narrow peaks and in dips. Those at the Fermi level are averaged over about 0.1 eV, so beside a steep edge they take in its tail.", "The rest of the states lies in shells that aren't named, such as most elements' outer s, or in no orbital, as between the atoms. Most metals' empty p shells aren't projected on, so their neighbours' counts and shares take in part of that weight.", "The empty d shell of Ba is projected on for the shares, and not for the counts.", "The d shell of Ba is wide enough to take in part of the neighbours' states, so its weight at the Fermi level can be too high.", "These states are calculated without spin–orbit coupling, which would split Ba 5p and Sb 5p."], "values": {"filled_shells": {"Ba 5p": {"electrons_per_atom": 6.0, "centre_eV": -13.84, "lower_mark_eV": -14.0, "upper_mark_eV": -13.6}, "Pd 4d": {"electrons_per_atom": 9.4, "centre_eV": -2.79, "lower_mark_eV": -4.4, "upper_mark_eV": -1.5}, "Sb 5s": {"electrons_per_atom": 1.5, "centre_eV": -10.44, "lower_mark_eV": -10.5, "upper_mark_eV": -7.1}, "Sb 5p": {"electrons_per_atom": 3.8, "centre_eV": -3.48, "lower_mark_eV": -5.8, "upper_mark_eV": -0.5}, "As 4s": {"electrons_per_atom": 1.5, "centre_eV": -12.22, "lower_mark_eV": -12.4, "upper_mark_eV": -8.2}, "As 4p": {"electrons_per_atom": 3.8, "centre_eV": -4.06, "lower_mark_eV": -6.1, "upper_mark_eV": -0.7}}, "states_at_the_fermi_level_per_eV_per_atom": 0.52, "mean_states_per_eV_per_atom_in_ranges_from_the_fermi_level": {"−1.5 to 0 eV": 0.44, "−0.3 to 0 eV": 0.5, "0 to 0.3 eV": 0.32, "0 to 1.5 eV": 0.35}, "shares_at_the_fermi_level_percent": {"Pd 4d": 43, "Sb 5p": 19, "Ba 5d": 13, "As 4p": 7, "As 4s": 1, "Sb 5s": 1, "the rest": 16}, "states_at_the_fermi_level_per_eV_per_atom_of_its_element": {"Ba 5d": 0.35, "Pd 4d": 0.37, "Sb 5s": 0.033, "Sb 5p": 0.99, "As 4s": 0.059, "As 4p": 0.39}}, "structure": {"cell": {"a": 6.737, "c": 17.534}, "sites": [["Ba", "6c", 0, 0, 0.2818], ["Pd", "18h", 0.1398, 0.8602, 0.1163], ["Sb", "3a", 0, 0, 0], ["As", "3b", 0, 0, 0.5]], "relaxed_in": "r²SCAN", "starting_structure": "a calculated one from the Alexandria database"}, "ground_state": {"method": "r²SCAN", "program": "our DFT code", "energy_above_hull_meV_per_atom": 48, "magnetic_order": "none"}, "notes_on_the_results": {"notes": ["Within 1.5 eV of the Fermi level the density of states, per eV and atom and averaged over about 0.1 eV, is highest (0.82) at the lower end of that range. Within 1.5 eV of the Fermi level it is lowest (0.22) at +0.25 eV."]}, "run_times": {"this_property": ["Our DFT code, r²SCAN single point with density of states, 2 runs (10 atoms, 7×7×7 k-mesh, 12×12×12 k-mesh for the density of states): 24 to 32 s each on 16 vCPUs (AMD EPYC).", "Of these, the runs added for the analysis of the shells (methods run: r²SCAN) used 8.5 vCPU-minutes.", "Of these, the runs added for the analysis of the Fermi level (methods run: r²SCAN) used 6.4 vCPU-minutes.", "A calculation may also rest on runs that weren't added for it."]}}